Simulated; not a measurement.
{"formula": "La6WO12", "space_group": "R-3", "property": "electronic permittivity and Born charges", "method": {"name": "HSE06 perturbation theory, with the ions held, on the structure from r²SCAN", "program": "dft", "known_error": "In our tests of HSE06 on 19 crystals without moments, the electronic permittivity was typically 2% from the measured one, and at worst 35% too low."}, "notes": ["The indices and the reflectance, at normal incidence, hold well below the gap and above the vibrations, and the polarisability is by Clausius and Mossotti's relation. A single permittivity is a mean over directions, and the single index and the reflectance follow from the mean electronic permittivity. The principal indices are listed lowest first, and the birefringence is their spread.", "Tensors have x along a and y in the plane of a and b, and a Born tensor is that of the atom at its site's listed position, with a row for each direction of the field. An element's sites are numbered in the structure's order.", "The structure's stability wasn't tested in HSE06.", "The values leave out spin–orbit coupling.", "The remaining notes are on the crystal's structure and ground state.", "In a wide-gap oxide of Ti, V, Nb, Ta, Mo or W, the gap in r²SCAN is typically 0 to 15% below the measured edge of absorption, by our tests."], "values": {"electronic_permittivity": 4.08, "refractive_index": 2.02, "principal_refractive_indices": [1.985, 2.038, 2.038], "birefringence": 0.053, "reflectance_below_the_gap": 0.114, "electronic_polarisability_Å3_per_formula_unit": 36.9, "electronic_permittivity_tensor": [[4.15, 0, 0], [0, 4.15, 0], [0, 0, 3.94]], "born_charges_e": [{"site": "La", "mean": 4.13, "tensor": [[4.47, 0.22, -0.37], [0.19, 3.84, -0.05], [-0.45, 0.2, 4.07]]}, {"site": "W", "mean": 7.78, "tensor": [[8.42, -0.24, 0], [0.24, 8.42, 0], [0, 0, 6.5]]}, {"site": "O1", "mean": -2.73, "tensor": [[-2.96, -0.25, -0.12], [-0.23, -2.73, 0.1], [-0.11, 0.04, -2.49]]}, {"site": "O2", "mean": -2.7, "tensor": [[-1.97, 0.69, -0.38], [0.63, -3.46, 1.14], [-0.41, 1.19, -2.66]]}]}, "structure": {"cell": {"a": 10.306, "c": 9.936}, "sites": [["La", "18f", 0.0477, 0.2561, 0.6487], ["W", "3a", 0, 0, 0], ["O", "18f", 0.0372, 0.2276, 0.4045], ["O", "18f", 0.0399, 0.175, 0.8937]], "relaxed_in": "r²SCAN", "starting_structure": "a calculated one from the Alexandria database"}, "ground_state": {"method": "r²SCAN", "program": "dft", "energy_above_hull_meV_per_atom": 0, "magnetic_order": "none"}, "run_times": {"this_property": ["HSE06 single point (19 atoms, 3×3×3 k-mesh): 48 s on 16 vCPUs (AMD EPYC).", "HSE06 DFPT permittivity and Born charges with their ground state (19 atoms, 3×3×3 k-mesh): 6.9 min on 16 vCPUs (Intel Xeon).", "Together these used 2.1 vCPU-hours."]}}